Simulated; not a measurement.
{"formula": "CsY(SO4)2", "space_group": "P-3", "property": "orbital make-up of the electronic states", "method": {"name": "r²SCAN, with Löwdin's projections of the states", "program": "our DFT code", "known_error": "In our tests on 61 crystals, our DFT code and VASP agreed within 0.05 eV on a centre and 1 point on a share nine times in ten, but another choice of orbitals often changes a share by 10 to 60% of itself, and typically moves a centre by 0.1 eV, or by 0.3 for an early metal's d and 0.7 for a metal's p."}, "notes": ["Our DFT code projects the states on free atoms' orbitals, made orthogonal by Löwdin's method, and our own script averages over energy, so counts and shares are approximate.", "A shell's centre is the mean energy of the middle 80% of its filled states, over all its element's atoms, and its marks are the means around their 10% and 90% points. Its count includes its share of the bonds, so a formally empty shell has one too.", "What a shell has below the lowest energy that is counted, as in the 2s bands of N, O and F, is left out, so its count can be short.", "Energies are from the valence-band top, and states are counted down to −12 eV, or −17 for Cs 5p. A shell may have gaps between its marks, so its centre is a mean and needn't be a level. Weight in a distant band can pull a mark far out, and the centre too.", "The shares of the highest filled and the lowest empty state are means over any states that are degenerate with them. Those within 0.3 eV can differ, since a flatter band nearby can outweigh that state.", "The rest of the states lies in shells that aren't named, such as most elements' outer s, or in no orbital, as between the atoms. Most metals' empty p shells aren't projected on, so their neighbours' counts and shares take in part of that weight.", "The empty d shell of Cs isn't projected on, so the other atoms' shares take in part of that weight.", "The d shell of Y is wide enough to take in part of the neighbours' states, so its weight in the filled states can be too high.", "These states are calculated without spin–orbit coupling, which would split Cs 5p.", "The remaining notes are on the crystal's structure and ground state.", "The gap in r²SCAN is typically 20 to 30% too narrow, by our tests."], "caution": "The crystal's structure or ground state is in some doubt; see the notes after the results.", "structure": {"cell": {"a": 5.319, "c": 8.727}, "sites": [["Cs", "1a", 0, 0, 0], ["Y", "1b", 0, 0, 0.5], ["S", "2d", "1/3", "2/3", 0.2849], ["O", "2d", "1/3", "2/3", 0.1189], ["O", "6g", 0.114, 0.3771, 0.3452]], "relaxed_in": "r²SCAN", "starting_structure": "a calculated one, made by putting other elements into a structure from the Materials Project or the Crystallography Open Database and relaxing it with the learned potential PET-OMat"}, "values": {"filled_shells": {"Cs 5p": {"electrons_per_atom": 6.0, "centre_eV": -5.28, "lower_mark_eV": -5.6, "upper_mark_eV": -4.5}, "Y 4d": {"electrons_per_atom": 1.1, "centre_eV": -4.0, "lower_mark_eV": -8.2, "upper_mark_eV": -0.5}, "S 3p": {"electrons_per_atom": 1.2, "centre_eV": -5.86, "lower_mark_eV": -6.6, "upper_mark_eV": -3.5}, "O 2p": {"electrons_per_atom": 4.9, "centre_eV": -2.51, "lower_mark_eV": -6.5, "upper_mark_eV": -0.1}}, "shares_within_0.3_eV_of_the_valence_band_top_percent": {"O 2p": 98, "the rest": 1}, "shares_within_0.3_eV_of_the_conduction_band_bottom_percent": {"Y 4d": 79, "O 2p": 6, "S 3p": 6, "the rest": 9}, "shares_of_the_highest_filled_state_percent": {"O 2p": 98, "Y 4d": 1, "the rest": 1}, "shares_of_the_lowest_empty_state_percent": {"Y 4d": 59, "S 3p": 6, "O 2p": 4, "the rest": 31}}, "ground_state": {"method": "r²SCAN", "program": "our DFT code", "energy_above_hull_meV_per_atom": 10, "magnetic_order": "none"}, "notes_on_the_results": {"notes": ["The highest energy at which Cs 5p holds most of the states is −4.94 eV, and the next band begins 1.75 eV above that.", "The remaining notes are on the crystal's structure and ground state.", "The crystal lies 10 meV per atom above another structure of this formula, one built by analogy with a form of RbLuS₂O₈, in space group P2/c."]}, "run_times": {"this_property": ["Our DFT code, r²SCAN single point with density of states (12 atoms, 108 k-points, 1,008-point k-mesh for the density of states): 18 s on 16 vCPUs (Intel Xeon)."]}}